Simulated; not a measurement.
{"formula": "Cr5Ge3C", "space_group": "P6_3/mcm", "property": "magnetic moments under pressure", "method": {"name": "r²SCAN, from cells of slightly less and more volume with the shape and atoms relaxed, at 0 K", "program": "dft", "known_error": "In our tests of r²SCAN on three strongly magnetic metals, the net moment's fall with pressure was within 12% of the measured one in two of them, but three times too small in YFe₂, and in 29 crystals whose d ln m/d ln V was 1 or more, another meta-GGA found no magnetic order in half, and typically differed by a factor of two in the rest."}, "notes": ["r²SCAN can give V, Cr or Mn moments that are too large, or that the real metal lacks, and may then make it far too soft. In one test, on ten metals in which a third or more of the atoms were of those elements and had at least 1 μB, three bulk moduli were 24 to 43% below the measured ones, and the rest within 18%.", "The remaining notes are on the crystal's structure and ground state.", "r²SCAN puts the magnetic metals Cr, Fe and Co too low in energy beside many of their compounds, so one that has been made can seem unstable, most of all where that element is among its competing phases.", "A non-collinear magnetic order, of which none was calculated, may be lower.", "r²SCAN can give a metal moments that are too large, or that the real one lacks, and can choose the wrong order.", "r²SCAN's large moments on Cr made several metals' volumes over 5% too large in our tests."], "caution": "The crystal's structure or ground state is in some doubt; see the notes after the results.", "structure": {"cell": {"a": 7.249, "c": 5.15}, "sites": [["Cr", "4d", "1/3", "2/3", 0], ["Cr", "6g", 0.2203, 0, 0.25], ["Ge", "6g", 0.5952, 0, 0.25], ["C", "2b", 0, 0, 0]], "relaxed_in": "r²SCAN", "starting_structure": "a calculated one from the Materials Cloud three-dimensional crystals database, as copied in the data set Massive Atomic Diversity"}, "values": {"log_moment_slope_with_log_volume": 2.45, "hydrostatic_bulk_modulus_GPa": 72.7}, "ground_state": {"method": "r²SCAN", "program": "dft", "energy_above_hull_meV_per_atom": 61, "magnetic_order": "ferrimagnetic"}, "notes_on_the_results": {"notes": ["With 2% less and more volume (steps of 0.02 in ln V), and the shape and atoms relaxed, in the same magnetic order, the pressure changes by +1.61 and −1.30 GPa, which is a bulk modulus of 72.7 GPa. Each 1% of volume changes a by 0.31% and c by 0.39%.", "The integral of the spin density's size, which is 1.57 μB per atom, changes by −4.69% when squeezed and by +5.12% when stretched, so d ln m/d ln V is 2.45. The net moment changes by −0.067 and +0.043 μB per formula unit.", "The remaining notes are on the crystal's structure and ground state.", "In its magnetic order, a distortion shifts atoms by up to 0.02 Å, which is averaged out in the structure that is given."]}, "run_times": {"this_property": ["r²SCAN relaxation in a fixed cell, 7 runs (18 atoms, 490 k-points, spin-polarised): from 36 s (1 step) to 72 s (4 steps) on 16 vCPUs (AMD EPYC), summing to 6.4 min."]}}